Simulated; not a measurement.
{"material": "amorphous SnO₂", "defect": "interstitial Ag", "method": "These results are calculated by density functional theory, in the hybrid HSE06 unless a key names another functional. The film is modelled by 6 periodic cells, with no surface, which were chosen from 8 for a low energy and a wide gap. First the learned potential PET-MAD-S 1.6 quenched them from the melt at about 60 K/ps, with springs to keep hot anions from pairing. r²SCAN then aged each by keeping whichever of over 100 local disturbances lowered it, and r²SCAN+rVV10 relaxed it to zero stress. Plain r²SCAN then relaxed its atoms once more. Each site is a random hollow of a cell. The film only relaxes about the defect, and isn't melted or annealed with it, so an impurity that was there during growth may be bonded otherwise. The search can move the defect by a bond or more, and to another place at each charge. Our plane-wave PAW DFT code relaxed each charge at fixed volume and spin, first in r²SCAN (500 eV) from distorted starts and from the neighbouring charges' structures, and then in HSE06 (450 eV) from the best of those, and at some sites also from the bond that two holes make in the cell with nothing added, at the k-point (¼, ¼, ¼), with Γ too for the band edges. Spin–orbit coupling and zero-point motion are left out. Charged cells have Kumagai and Oba's correction, and vertical levels that of Gake et al., both in our own code, with the film's dielectric constants from perturbation theory in r²SCAN, at Γ in one to three of its cells. A carrier that is trapped away from the defect gets a point charge of its own, even in a neutral cell. Where such a neutral has one pair and no spin, the defect's point charge is shifted by the dipole of the ions' moves. With a distant carrier the correction is rough, and can be off by more than the error stated below.", "known_error": "In our tests, mostly on vacancies, H and main-group guests in oxides and nitrides, a site's thermodynamic level in HSE06 moved by 0.05 eV in VASP at the same structures (root mean square), by 0.2 in a cell four times as large, and by 0.2 with 60% more starts, which moved a mean of six sites by 0.1. Most hardly moved, and a few by 1 eV or more. Those starts moved HSE06's vertical levels by 0.4 eV, and formation energies in both HSE06 and r²SCAN by 0.2, apart from two sites in Si₃N₄. Where we compared them, HSE06's gaps of such cells lay from about 1.5 eV under measured ones (SiO₂ and AlN) to about 1 over (Nb₂O₅), so whether a level near an edge is in a real film's gap isn't settled.", "check_against_measurements": "In HSE06, eleven vertical levels in amorphous oxides were 0.9 eV from measured absorption, photoemission and detrapping energies (root mean square), which misses our bar of 0.6, though an absorption also has the attraction that these leave out. The error in a change was 1.2 eV, against 2.1 for predicting none. HSE06's thermodynamic levels in two silicate glasses failed against redox potentials in melts: under 80% of pairs were in order, and changes were worse than predicting none. A melt compensates each charge and these cells don't, and the errors follow the defect's charge, by about 1 eV for each unit.", "definitions": "A level is the Fermi level at which two relaxed charges are equal in energy, whatever barrier lies between them. A vertical level keeps the atoms of its first charge, and has no attraction between electron and hole. Each method's edges are its own highest filled and lowest empty levels of the same cell with nothing added. They can be tail states, and they and the film's own traps can lie on the miscoordinated atoms that a fast quench leaves. U is the level at which a charge gains an electron less that at which it loses one. It is given only at sites where every carrier is on or beside the defect, and the spin on the Ag changes in both steps with no bond between anions made or broken, so its mean needn't be the difference of the mean levels. A carrier counts as spread if under about half of it lies in a sphere of 15 atoms' volume. So small a cell can't hold a shallow, hydrogen-like state. A state with no unpaired electron is spin-restricted. Some vertical levels' final states were also tried with two unpaired electrons, of parallel or opposed spins, and the lowest that is on or beside the defect counts. Each method has its own state of each charge, which is the lowest that it found before any correction, except that one with a spread carrier has to be 0.7 eV lower to count, and one with a carrier trapped elsewhere 0.5 eV. Charges that weren't tried can be lower, as the film itself can trap further carriers. A bond is any contact within 0.45 Å of the covalent radii's sum that no third atom bridges at over 80°. But two cations, or two anions, that have two N or O neighbours in common count as bonded only if they share a filled orbital near the gap. Formation energies have the Fermi level at the method's own valence edge, and exchange atoms with fcc Ag. They leave out what the glass itself gained, where undoing the defect shows a gain. If the Ag held all the change, its formal valence would be the charge. An atom's spin or share is that in its Voronoi cell. Where a state lists contacts between the film's cations, two that have an N or O neighbour in common appear only if they share a filled orbital near the gap. A real bond can be missing from that list.", "charges_tried": ["+3", "+2", "+1", "0", "−1"], "site": "5 of 6", "place_angstrom": [9.17, 1.7, 5.51], "the_host_cells_atoms_by_number_of_bonds_in_r2scan": {"O": {"2": 4, "3": 64, "4": 2}, "Sn": {"5": 5, "6": 27, "7": 3}}, "structure_before_relaxing_made_from_the_r2scan_host": {"lattice_angstrom": [[10.999, 0.039, -0.393], [0.041, 11.011, -0.173], [-0.396, -0.174, 11.246]], "positions_angstrom": {"O1": [5.16, 1.58, 5.37], "O2": [10.56, 9.31, 7.0], "O3": [10.29, 1.19, 9.83], "O4": [6.79, 6.01, 6.12], "O5": [5.64, 6.59, 3.9], "O6": [10.06, 11.08, 2.39], "O7": [3.19, 2.37, 7.11], "O8": [4.18, -0.29, 0.01], "O9": [5.4, 4.5, 10.66], "O10": [1.7, 9.64, 9.45], "O11": [12.05, 3.11, 1.48], "O12": [3.47, 4.23, 0.75], "O13": [0.71, -0.47, 5.61], "O14": [5.01, 7.01, 1.04], "O15": [10.18, 3.04, 3.73], "O16": [3.31, -0.36, 6.26], "O17": [2.47, 1.65, 10.65], "O18": [0.28, 3.88, 10.77], "O19": [10.92, 8.22, 2.92], "O20": [6.05, 0.03, 3.62], "O21": [4.63, 1.61, 9.23], "O22": [2.58, 7.55, 3.49], "O23": [3.5, 5.84, 5.89], "O24": [7.61, 5.75, 9.21], "O25": [5.0, 4.12, 6.96], "O26": [7.13, 2.93, 7.79], "O27": [7.72, 1.89, 2.9], "O28": [1.8, 4.01, 5.3], "O29": [8.83, 4.14, 5.63], "O30": [1.65, 6.18, 11.36], "O31": [4.66, 9.42, 1.79], "O32": [8.1, 6.83, 0.45], "O33": [9.49, 3.71, 8.27], "O34": [7.95, 8.96, 8.23], "O35": [3.22, 4.44, 9.3], "O36": [4.24, 3.69, 3.84], "O37": [2.08, 5.08, 2.97], "O38": [7.77, 4.01, 1.56], "O39": [9.13, 8.02, 5.48], "O40": [1.6, 7.79, 5.93], "O41": [6.19, 11.22, 7.11], "O42": [0.93, 4.31, 7.7], "O43": [1.56, 1.57, 4.4], "O44": [6.83, 9.16, 5.61], "O45": [9.15, 0.39, 7.73], "O46": [7.7, 10.98, 0.9], "O47": [7.83, 8.57, 2.98], "O48": [0.97, 6.83, 8.59], "O49": [8.4, 6.04, 3.49], "O50": [4.33, 9.01, 4.5], "O51": [-0.01, 5.86, 5.43], "O52": [10.19, 6.53, 10.22], "O53": [1.21, 0.37, 1.1], "O54": [1.89, 8.91, 0.87], "O55": [4.59, 9.71, 8.84], "O56": [9.59, 6.15, 7.47], "O57": [-0.06, 1.91, 6.45], "O58": [7.27, 0.79, 9.9], "O59": [8.19, 2.99, 10.65], "O60": [1.47, 0.69, 8.34], "O61": [5.68, 2.21, 1.03], "O62": [6.97, 8.93, -0.85], "O63": [1.99, 10.18, 3.09], "O64": [9.65, 8.79, 0.7], "O65": [3.67, 1.5, 2.64], "O66": [10.3, 5.55, 1.67], "O67": [3.43, 7.5, 10.03], "O68": [6.59, 3.73, 4.27], "O69": [8.82, 11.02, 4.71], "O70": [10.29, 9.07, 9.7], "Sn71": [8.4, 3.98, 3.48], "Sn72": [6.51, 10.19, 8.89], "Sn73": [2.29, 9.3, 4.84], "Sn74": [1.85, 6.11, 4.68], "Sn75": [5.34, 10.54, 5.31], "Sn76": [7.97, 4.87, 7.37], "Sn77": [5.09, 8.84, -0.18], "Sn78": [0.31, 9.62, 1.94], "Sn79": [-0.17, 5.15, 9.22], "Sn80": [7.42, 7.38, 4.67], "Sn81": [8.59, 1.99, 8.88], "Sn82": [2.4, 3.07, 3.42], "Sn83": [10.82, 3.91, 5.6], "Sn84": [-0.12, -0.47, 9.06], "Sn85": [3.07, -0.22, 1.71], "Sn86": [10.83, 7.4, 6.47], "Sn87": [3.59, 5.68, 10.91], "Sn88": [5.25, 4.98, 5.13], "Sn89": [5.58, 2.09, 3.35], "Sn90": [7.99, 10.62, 2.82], "Sn91": [7.33, 4.84, 11.03], "Sn92": [1.1, 7.9, 10.33], "Sn93": [2.93, 4.38, 7.31], "Sn94": [3.11, 0.05, 9.41], "Sn95": [8.58, 7.84, 10.12], "Sn96": [8.66, 9.8, 6.38], "Sn97": [4.52, 3.03, -0.44], "Sn98": [9.34, 7.26, 2.1], "Sn99": [-0.47, 0.97, 4.65], "Sn100": [4.43, 7.76, 2.85], "Sn101": [1.85, 1.08, 6.4], "Sn102": [1.06, 2.13, 0.14], "Sn103": [5.31, 2.14, 7.32], "Sn104": [7.63, 1.91, 0.76], "Sn105": [12.01, 5.13, 0.87], "Ag106": [9.17, 1.7, 5.51]}}, "gap_in_hse06_ev": 2.3, "gap_in_r2scan_ev": 1.23, "levels": [{"charges": "+3/+2", "above_valence_edge_in_hse06_ev": 2.26, "below_conduction_edge_in_hse06_ev": 0.04, "above_valence_edge_in_r2scan_ev": 0.86, "notes_on_hse06": ["Here a carrier lies mainly on the film's atoms beyond the defect's first neighbours at charge +3, in a trap that the film has anyway or that the defect made."]}, {"charges": "+2/+1", "above_valence_edge_in_hse06_ev": 0.3, "below_conduction_edge_in_hse06_ev": 2.0, "above_valence_edge_in_r2scan_ev": -0.12}, {"charges": "+1/0", "above_valence_edge_in_hse06_ev": null, "below_conduction_edge_in_hse06_ev": null, "notes_on_hse06": ["Here there is no value, as a carrier is spread over the cell at charge 0."]}, {"charges": "0/−1", "above_valence_edge_in_hse06_ev": null, "below_conduction_edge_in_hse06_ev": null, "notes_on_hse06": ["Here there is no value, as a carrier is spread over the cell at charge 0 and −1."]}, {"charges": "+3/+1", "above_valence_edge_in_hse06_ev": 1.28, "below_conduction_edge_in_hse06_ev": 1.02, "above_valence_edge_in_r2scan_ev": 0.37, "notes_on_hse06": ["Here a carrier lies mainly on the film's atoms beyond the defect's first neighbours at charge +3, in a trap that the film has anyway or that the defect made."]}], "vertical_levels": [{"from_charge": "+2", "to_charge": "+1", "above_valence_edge_in_hse06_ev": 1.72, "below_conduction_edge_in_hse06_ev": 0.58}], "states_in_hse06": [{"charge": "+3", "unpaired_electrons": 0, "carriers": "some trapped elsewhere in the film", "lowest_of_the_charges_tried_at_fermi_levels": "below 1.28 eV", "formation_energy_in_r2scan_ev": -1.46, "correction_included_in_hse06_ev": 1.74, "bonds_of_the_added_Ag": "O at 2.29, O at 2.31, O at 2.50 Å", "new_bonds_between_anions": ["O64–O70 at 1.43 Å"], "trapped_pairs": [{"what": "two holes, in a new bond", "mainly_on": [{"atom": "O64", "from_the_added_atom_angstrom": 6.7, "bonds": "O at 1.43, Sn at 2.22, Sn at 2.26 Å"}, {"atom": "O70", "from_the_added_atom_angstrom": 6.2, "bonds": "O at 1.43, Sn at 2.10, Sn at 2.23 Å"}]}], "other_minima": [{"uncorrected_energy_over_this_in_hse06_ev": 1.69, "unpaired_electrons": 2}, {"uncorrected_energy_over_this_in_hse06_ev": 2.14, "unpaired_electrons": 0, "carriers": "on or beside the defect"}, {"uncorrected_energy_over_this_in_hse06_ev": 2.17, "unpaired_electrons": 0, "carriers": "on or beside the defect"}], "unpaired_electrons_tried_in_either_method": [0, 2], "starts": {"HSE06": 4, "r²SCAN": 24}, "largest_force_ev_per_angstrom": 0.02, "relaxed_positions_of_atoms_that_moved_over_0.15_angstrom": {"O19": [10.69, 8.19, 2.28], "O27": [7.69, 1.96, 2.62], "O33": [9.4, 3.76, 8.47], "O38": [7.4, 4.5, 1.68], "O46": [7.57, 10.68, 0.95], "O49": [8.5, 5.99, 3.67], "O52": [10.09, 6.62, 10.14], "O55": [4.52, 9.76, 8.65], "O58": [7.27, 0.64, 9.89], "O59": [7.99, 2.9, 10.81], "O62": [6.83, 8.81, -0.99], "O64": [9.92, 9.39, -0.36], "O66": [10.14, 5.35, 1.61], "O70": [10.43, 9.21, 9.78], "Sn71": [8.38, 3.97, 3.28], "Sn78": [0.32, 9.74, 1.71], "Sn84": [-0.07, -0.33, 8.98], "Sn92": [1.29, 7.92, 10.27], "Sn95": [8.33, 7.59, 9.85], "Sn98": [9.16, 7.03, 2.09], "Sn104": [7.46, 1.55, 0.6], "Ag106": [7.96, 1.93, 5.71]}}, {"charge": "+2", "unpaired_electrons": 1, "carriers": "on or beside the defect", "formation_energy_in_r2scan_ev": -0.6, "correction_included_in_hse06_ev": 1.05, "bonds_of_the_added_Ag": "O at 2.10, O at 2.16, O at 2.30, O at 2.44, O at 2.47 Å", "atoms_with_most_spin": [{"atom": "Ag106", "spin": 0.43}, {"atom": "O29", "spin": 0.22, "from_the_added_atom_angstrom": 2.1, "bonds": "Sn at 2.01, Sn at 2.06, Ag at 2.10 Å"}, {"atom": "O68", "spin": 0.21, "from_the_added_atom_angstrom": 2.2, "bonds": "Sn at 2.16, Sn at 2.16, Ag at 2.16, Sn at 2.22 Å"}], "other_minima": [{"uncorrected_energy_over_this_in_hse06_ev": 0.24, "unpaired_electrons": 1, "carriers": "some spread over the cell"}], "unpaired_electrons_tried_in_either_method": [1], "starts": {"HSE06": 3, "r²SCAN": 22}, "largest_force_ev_per_angstrom": 0.018, "relaxed_positions_of_atoms_that_moved_over_0.15_angstrom": {"O1": [5.5, 1.69, 5.38], "O9": [5.27, 4.55, 10.51], "O16": [3.37, -0.23, 6.11], "O19": [10.98, 7.98, 2.77], "O20": [6.12, 0.16, 3.57], "O27": [7.77, 1.99, 2.54], "O29": [8.86, 4.02, 5.86], "O33": [9.41, 3.76, 8.48], "O38": [7.26, 4.4, 1.55], "O46": [7.56, 10.75, 0.9], "O59": [8.0, 2.93, 10.75], "O66": [10.06, 5.31, 1.67], "O68": [6.79, 3.72, 4.17], "Sn71": [8.54, 4.12, 2.96], "Sn72": [6.44, 10.08, 8.79], "Sn89": [5.62, 2.18, 3.1], "Sn91": [7.16, 4.88, 10.98], "Sn104": [7.46, 1.6, 0.52], "Ag106": [7.71, 2.3, 5.52]}}, {"charge": "+1", "unpaired_electrons": 0, "carriers": "on or beside the defect", "lowest_of_the_charges_tried_at_fermi_levels": "above 1.28 eV", "formation_energy_in_r2scan_ev": -0.72, "correction_included_in_hse06_ev": 0.4, "bonds_of_the_added_Ag": "O at 2.27, O at 2.36, O at 2.43 Å", "unpaired_electrons_tried_in_either_method": [0, 2], "starts": {"HSE06": 1, "r²SCAN": 12}, "largest_force_ev_per_angstrom": 0.006, "relaxed_positions_of_atoms_that_moved_over_0.15_angstrom": {"Ag106": [7.95, 1.93, 5.7]}}, {"charge": "0", "unpaired_electrons": 1, "carriers": "some spread over the cell", "bonds_of_the_added_Ag": "O at 2.28, O at 2.37, O at 2.43 Å", "atoms_with_most_spin": [{"atom": "Sn95", "spin": 0.05, "from_the_added_atom_angstrom": 6.9, "bonds": "O at 2.07, O at 2.08, O at 2.14, O at 2.15, O at 2.25, O at 2.29 Å"}], "unpaired_electrons_tried_in_either_method": [1], "starts": {"HSE06": 3, "r²SCAN": 11}, "largest_force_ev_per_angstrom": 0.014, "relaxed_positions_of_atoms_that_moved_over_0.15_angstrom": {"Ag106": [7.95, 1.93, 5.7]}}, {"charge": "−1", "unpaired_electrons": 0, "carriers": "some spread over the cell", "bonds_of_the_added_Ag": "O at 2.28, O at 2.37, O at 2.43 Å", "unpaired_electrons_tried_in_either_method": [0], "starts": {"HSE06": 3, "r²SCAN": 13}, "largest_force_ev_per_angstrom": 0.007, "relaxed_positions_of_atoms_that_moved_over_0.15_angstrom": {"Ag106": [7.94, 1.93, 5.7]}}]}